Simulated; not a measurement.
{"formula": "MgRh2Zn3", "space_group": "P2_1/m", "property": "optical response and colour of a metal", "method": {"name": "r²SCAN", "program": "dft", "known_error": "In our tests on 21 metals, its reflectance near 633 nm missed the measured one by 4 percentage points in the median, but by 19 to 28 in copper, TiN and AuAl₂, and in an earlier test by 38 in VN."}, "notes": ["The spectrum is that of independent particles, without local fields or spin–orbit coupling. The free electrons' damping isn't calculated, but taken as 0.1 eV. The transitions between bands are smeared by 0.1 eV, and their lifetimes, which would smooth peaks and dips, are left out.", "A reflectance is a flat surface's at normal incidence, and the colour is that of its mirror reflection in daylight. They and ε are means over polarisations. The film is free-standing and has that mean ε, and the sunlight is AM1.5G. The sphere is far smaller than the wavelength, and a value for a range is a mean over photon energy.", "The lowest plasmon is taken as the first energy at which ε₁ rises through zero with an ε₂ under 2, or under 5 if that zero is sharp. The strongest peak of energy loss can lie far higher. Over 8 eV ε₁ often grazes zero, so the plasmon can be many eV wide, and another zero could have counted. Its energy hasn't been tested against measurement."], "values": {"unscreened_plasma_energy_of_free_electrons_eV": 4.25, "least_unscreened_plasma_energy_over_polarisations_eV": 3.33, "polarisation_of_plasmon_and_onset": "in the direction in which the crystal conducts best", "lowest_plasmon_eV": 15.42, "interband_onset_eV": null, "reflectance_percent": {"450 nm": 47, "550 nm": 57, "633 nm": 59, "650 nm": 59}, "permittivity_at_633_nm": {"ε1": -5.1, "ε2": 20}, "interband_ε2": {"0.5 eV": 58, "0.75 eV": 27, "1 eV": 27, "1.25 eV": 29, "1.5 eV": 25, "2 eV": 19, "3 eV": 9.0, "5 eV": 8.2}, "plasmonic_quality_−ε1/ε2_at_633_nm": 0.25, "colour_CIELAB": {"L*": 80, "a*": -1, "b*": 9, "C*": 9}, "sunlight_absorbed_by_an_opaque_piece_percent": 42, "daylight_through_a_10_nm_film_percent": 27, "width_of_hyperbolic_range_eV": 0.0, "absorption_of_a_small_sphere_in_water_um2_per_um3": {"400 to 700 nm": 20, "700 to 1350 nm": 5.5}, "mean_interband_ε2_from_800_to_2500_nm": 30}, "structure": {"cell": {"a": 5.218, "b": 4.066, "c": 7.968, "beta": 93.67}, "sites": [["Mg", "2e", 0.1164, 0.25, 0.2795], ["Rh", "2e", 0.1596, 0.25, 0.6185], ["Rh", "2e", 0.644, 0.25, 0.8838], ["Zn", "2e", 0.1505, 0.25, 0.9399], ["Zn", "2e", 0.6155, 0.25, 0.2158], ["Zn", "2e", 0.6507, 0.25, 0.5488]], "relaxed_in": "r²SCAN", "starting_structure": "a calculated one from the Alexandria database"}, "ground_state": {"method": "r²SCAN", "program": "dft", "energy_above_hull_meV_per_atom": 23, "magnetic_order": "none"}, "notes_on_the_results": {"notes": ["The free electrons' plasma energy is 4.25 eV (5.3 along b, 3.9 at 36° from c and 3.3 at 32° from a). The plasmon is given for light polarised in the direction in which the crystal conducts best. That polarisation's ε₁ first rises through zero at 3.01 eV, but with an ε₂ of 9.2 that is too damped to count as a plasmon. The lowest zero that is sharp, or has little loss, is the plasmon at 15.42 eV.", "For light polarised in the direction in which the crystal conducts best, the ε₂ of the transitions between bands is already over 1 at 0.3 eV, the lowest energy that is looked at, so no onset is given. A clear window, in which it stays under 1 just above the plasmon, is looked for only where the plasmon lies under 5 eV.", "At 633 nm, depending on the polarisation, the reflectance runs from 55 to 62%, a contrast of 7 points.", "The absorption of a small sphere of it in water has no strong, clear peak between 0.5 and 5 eV, but rises to 63 μm² per μm³ by 5 eV. The sphere's plasmon needs ε₁ near −3.5 and a small ε₂.", "From 0.79 eV to 1.90 eV, ε₁ is negative for one polarisation and positive for another, and that is the widest of several such stretches. But to count as hyperbolic it has to be larger in size than ε₂ in both, and no such range is 0.05 eV wide. Within that stretch it comes nearest at 0.92 eV, where ε is −15 + 21i at 34° from c and 11 + 35i at 30° from a."]}, "run_times": {"this_property": ["r²SCAN single point with independent-particle optics (12 atoms, 336 k-points, 168-point k-mesh for the optics, 155 bands, k·p interpolation between the k-points): 39 s on 16 vCPUs (AMD EPYC)."]}}